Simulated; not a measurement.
{"formula": "CuGaCr4S8", "space_group": "F-43m", "property": "band gap", "method": {"name": "HSE06, without phonons or spin–orbit coupling", "program": "dft", "known_error": "In our tests on 44 magnetic insulators of 3d metals, HSE06 missed the measured gap, mostly an edge of absorption, by 0.7 eV on average, and was usually too wide."}, "notes": ["Whether the gap is direct is judged in the zone of the magnetic cell, which is twice as large as the crystal's primitive cell and folds its bands.", "HSE06 can open a false gap in a magnetic chalcogenide, pnictide or intermetallic compound of V, Cr, Fe, Co or Ni that is really a metal, or make a real gap far too wide: in one of our tests three times the measured one.", "The remaining notes are on the crystal's structure and ground state.", "r²SCAN can choose the wrong magnetic order, or give one to a crystal that really has none."], "structure": {"cell": {"a": 9.942}, "sites": [["Cu", "4a", 0, 0, 0], ["Ga", "4c", 0.25, 0.25, 0.25], ["Cr", "16e", 0.6283, 0.6283, 0.6283], ["S", "16e", 0.3831, 0.3831, 0.3831], ["S", "16e", 0.8669, 0.8669, 0.8669]], "relaxed_in": "r²SCAN", "starting_structure": "a calculated one from the Materials Project"}, "values": {"band_gap_eV": 1.63, "gap_type": "direct", "least_direct_gap_eV": 1.63}, "ground_state": {"method": "r²SCAN", "program": "dft", "energy_above_hull_meV_per_atom": 0, "band_gap_eV": 0.96, "magnetic_order": "antiferromagnetic"}, "run_times": {"this_property": ["HSE06 single point with band energies (28 atoms, 3×3×3 k-mesh, bands at 6 k-points, spin-polarised): 84 s on 32 vCPUs (AMD EPYC)."]}}